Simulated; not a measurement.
{"series": "Core levels after adsorption of compounds of B on bare NiAl(110)", "what_changes": "the ligands", "about": "These values are gathered from the members' own records, and the series may have further members that aren't given here. A pair of members is compared in the methods that have both. The methods disagree on it if two put it in opposite orders, each by more than any stated margin, and it's otherwise too close to tell if one is within that margin. Signs are counted likewise. A percentage is null where the mean size is within the margin. Agreement between methods doesn't show that they're right.", "quantities": [{"quantity": "B 1s binding energy from the Fermi level, in eV", "methods_and_checks": ["Plane-wave PAW DFT in VASP 6.6.1, as the difference of total energies with and without a core hole, corrected on a surface for the hole's periodic images. Each functional takes the same structure, which r²SCAN+rVV10 in our DFT code relaxed, mostly from a learned potential's proposal. Each element's binding energies are tied to one measured line, so the functionals' agreement on their size shows little, and it's their changes between members that test them. The runs have a frozen core, and on our test molecules r²SCAN's 2p shifts of Al, Si, P and S were on average 6 to 7% larger than all-electron PySCF's, by up to 0.6 eV, and some metals' were off by as large a share or more. A small shift whose initial- and final-state parts nearly cancel can be off by a larger one. A member with unlike atoms of an element gives the sort that its note names. Unless the quantity names an element, that atom can be of another element from one member to the next, as the one that binds comes first. Outside metals each face has its own zero, its vacuum level, so a change of binding energy between faces includes that of their potentials, and spectra wouldn't show it as it stands. Members can differ in their site and coverage, and their own records have the known errors."], "members": [{"member": "BH3", "note": "1s of B in BH3, bonded to 3 H, and to 2 Ni and Al of the surface; its sort is unchecked against measurements", "r²SCAN": 188.02, "RPBE": 188.44, "PBEsol": 188.37}, {"member": "BCl3", "note": "1s of B in BCl3, bonded to 3 Cl, and to Ni of the surface; its sort is unchecked against measurements", "r²SCAN": 191.21, "RPBE": 191.51, "PBEsol": 191.48}], "agreement": {"margin": 0.1, "all methods": {"on_each_member's_sign": {"agree": 2, "disagree": 0}, "on_each_pair's_order": {"agree": 1, "disagree": 0}}, "RPBE against r²SCAN": {"on_each_member's_sign": {"agree": 2, "disagree": 0}, "on_each_pair's_order": {"agree": 1, "disagree": 0}, "mean_difference": 0.36, "mean_absolute_difference_as_percent_of_the_mean_size": 0.2, "mean_absolute_difference_in_changes_between_members_as_percent_of_their_mean_size": 3.8}, "PBEsol against r²SCAN": {"on_each_member's_sign": {"agree": 2, "disagree": 0}, "on_each_pair's_order": {"agree": 1, "disagree": 0}, "mean_difference": 0.31, "mean_absolute_difference_as_percent_of_the_mean_size": 0.2, "mean_absolute_difference_in_changes_between_members_as_percent_of_their_mean_size": 2.5}}}, {"quantity": "shift of the named atom's line from the free molecule's, in eV", "methods_and_checks": ["Plane-wave PAW DFT in VASP 6.6.1, as the difference of total energies with and without a core hole, corrected on a surface for the hole's periodic images. Each functional takes the same structure, which r²SCAN+rVV10 in our DFT code relaxed, mostly from a learned potential's proposal. Each element's binding energies are tied to one measured line, so the functionals' agreement on their size shows little, and it's their changes between members that test them. The runs have a frozen core, and on our test molecules r²SCAN's 2p shifts of Al, Si, P and S were on average 6 to 7% larger than all-electron PySCF's, by up to 0.6 eV, and some metals' were off by as large a share or more. A small shift whose initial- and final-state parts nearly cancel can be off by a larger one. A member with unlike atoms of an element gives the sort that its note names. Unless the quantity names an element, that atom can be of another element from one member to the next, as the one that binds comes first. Outside metals each face has its own zero, its vacuum level, so a change of binding energy between faces includes that of their potentials, and spectra wouldn't show it as it stands. Members can differ in their site and coverage, and their own records have the known errors."], "members": [{"member": "BH3", "note": "1s of B in BH3, bonded to 3 H, and to 2 Ni and Al of the surface; counted from free BH3's B bonded to 3 H; its sort is unchecked against measurements", "r²SCAN": -4.99, "RPBE": -5.16, "PBEsol": -5.01}, {"member": "BCl3", "note": "1s of B in BCl3, bonded to 3 Cl, and to Ni of the surface; counted from free BCl3's B bonded to 3 Cl; its sort is unchecked against measurements", "r²SCAN": -3.95, "RPBE": -3.86, "PBEsol": -3.69}], "agreement": {"margin": 0.1, "all methods": {"on_each_member's_sign": {"agree": 2, "disagree": 0}, "on_each_pair's_order": {"agree": 1, "disagree": 0}}, "RPBE against r²SCAN": {"on_each_member's_sign": {"agree": 2, "disagree": 0}, "on_each_pair's_order": {"agree": 1, "disagree": 0}, "mean_difference": -0.04, "mean_absolute_difference_as_percent_of_the_mean_size": 2.9, "mean_absolute_difference_in_changes_between_members_as_percent_of_their_mean_size": 25.0}, "PBEsol against r²SCAN": {"on_each_member's_sign": {"agree": 2, "disagree": 0}, "on_each_pair's_order": {"agree": 1, "disagree": 0}, "mean_difference": 0.12, "mean_absolute_difference_as_percent_of_the_mean_size": 3.1, "mean_absolute_difference_in_changes_between_members_as_percent_of_their_mean_size": 26.9}}}, {"quantity": "shift from the substrate's own line, of a surface atom that the species has changed, in eV", "methods_and_checks": ["Plane-wave PAW DFT in VASP 6.6.1, as the difference of total energies with and without a core hole, corrected on a surface for the hole's periodic images. Each functional takes the same structure, which r²SCAN+rVV10 in our DFT code relaxed, mostly from a learned potential's proposal. Each element's binding energies are tied to one measured line, so the functionals' agreement on their size shows little, and it's their changes between members that test them. The runs have a frozen core, and on our test molecules r²SCAN's 2p shifts of Al, Si, P and S were on average 6 to 7% larger than all-electron PySCF's, by up to 0.6 eV, and some metals' were off by as large a share or more. A small shift whose initial- and final-state parts nearly cancel can be off by a larger one. A member with unlike atoms of an element gives the sort that its note names. Unless the quantity names an element, that atom can be of another element from one member to the next, as the one that binds comes first. Outside metals each face has its own zero, its vacuum level, so a change of binding energy between faces includes that of their potentials, and spectra wouldn't show it as it stands. Members can differ in their site and coverage, and their own records have the known errors."], "members": [{"member": "BH3", "note": "2p3/2 of surface Ni bonded to H, 6 Al and 4 Ni, and to B of the species; its sort is unchecked against measurements", "r²SCAN": 0.03, "RPBE": 0.02, "PBEsol": 0.02}, {"member": "BCl3", "note": "2p3/2 of surface Ni bonded to 6 Al and 4 Ni, and to B of the species; its sort is unchecked against measurements", "r²SCAN": 0.38, "RPBE": 0.33, "PBEsol": 0.3}], "agreement": {"margin": 0.1, "all methods": {"on_each_member's_sign": {"agree": 1, "disagree": 0, "too_close_to_tell": 1}, "on_each_pair's_order": {"agree": 1, "disagree": 0}}, "RPBE against r²SCAN": {"on_each_member's_sign": {"agree": 1, "disagree": 0, "too_close_to_tell": 1}, "on_each_pair's_order": {"agree": 1, "disagree": 0}, "mean_difference": -0.03, "mean_absolute_difference_as_percent_of_the_mean_size": 14.6, "mean_absolute_difference_in_changes_between_members_as_percent_of_their_mean_size": 11.4}, "PBEsol against r²SCAN": {"on_each_member's_sign": {"agree": 1, "disagree": 0, "too_close_to_tell": 1}, "on_each_pair's_order": {"agree": 1, "disagree": 0}, "mean_difference": -0.045, "mean_absolute_difference_as_percent_of_the_mean_size": 22.0, "mean_absolute_difference_in_changes_between_members_as_percent_of_their_mean_size": 20.0}}}]}